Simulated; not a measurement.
{"formula": "Cu2Mn2O7", "space_group": "Fdd2", "property": "orbital make-up of the electronic states", "method": {"name": "r²SCAN+U (U = 3 eV on Cu and 1.7 eV on Mn), with Löwdin's projections of the states", "program": "our DFT code", "known_error": "In our tests on eleven compounds of Cr to Ni, VASP's U, which acts on other orbitals than our DFT code's, gave the d states 1 to 9 points more of the valence edge, in one made the lowest empty state another band's, and moved the d states' centre up by up to 0.4 eV and the anion's p down by up to 0.6 in the five where those were compared, while another choice of orbitals often changes a share by 10 to 60% of itself."}, "notes": ["Our DFT code projects the states on free atoms' orbitals, made orthogonal by Löwdin's method, and our own script averages over energy, so counts and shares are approximate.", "A shell's centre is the mean energy of the middle 80% of its filled states, over all its element's atoms, and its marks are the means around their 10% and 90% points. Its count includes its share of the bonds, so a formally empty shell has one too.", "What a shell has below the lowest energy that is counted, as in the 2s bands of N, O and F, is left out, so its count can be short.", "Energies are from the valence-band top, and states are counted down to −12 eV. A shell may have gaps between its marks, so its centre is a mean and needn't be a level. Weight in a distant band can pull a mark far out, and the centre too.", "The U lowers the filled states of the shell that it acts on and raises the empty ones, so these figures depend on its size.", "The shares of the highest filled and the lowest empty state are means over any states that are degenerate with them. Those within 0.3 eV can differ, since a flatter band nearby can outweigh that state.", "The rest of the states lies in shells that aren't named, such as most elements' outer s, or in no orbital, as between the atoms. Most metals' empty p shells aren't projected on, so their neighbours' counts and shares take in part of that weight.", "The remaining notes are on the crystal's structure and ground state.", "A non-collinear magnetic order, of which none was calculated, may be lower.", "In our tests on ten oxides and oxychlorides of divalent Cu, the gap in r²SCAN with a U missed measured ones by 0.4 eV on average, and was from 1.0 too narrow to 0.4 too wide.", "r²SCAN+U can choose the wrong magnetic order, or give one to a crystal that really has none.", "Where Cu is beyond divalent, the gap and the moments can be false: r²SCAN with a U gave both to LaCuO₃, whose films are paramagnetic metals (Wang et al., arXiv:2504.07369, 2025)."], "caution": "The crystal's structure or ground state is in some doubt; see the notes after the results.", "structure": {"cell": {"a": 7.986, "b": 20.186, "c": 6.444}, "sites": [["Cu", "16b", 0.0953, 0.0805, 0], ["Mn", "16b", 0.1004, 0.3027, 0.7388], ["O", "8a", 0, 0, 0.3797], ["O", "16b", 0.0692, 0.2424, 0.2692], ["O", "16b", 0.0893, 0.3554, 0.5285], ["O", "16b", 0.0664, 0.0861, 0.7019]], "relaxed_in": "r²SCAN+U (U = 3 eV on Cu and 1.7 eV on Mn)", "starting_structure": "a guess, made by putting other elements into another crystal's structure, and relaxing or resizing it with learned potentials"}, "values": {"filled_shells": {"Cu 3d": {"electrons_per_atom": 9.2, "centre_eV": -3.55, "lower_mark_eV": -6.0, "upper_mark_eV": -1.7}, "Mn 3d": {"electrons_per_atom": 4.8, "centre_eV": -4.49, "lower_mark_eV": -6.4, "upper_mark_eV": -1.2}, "O 2p": {"electrons_per_atom": 4.9, "centre_eV": -3.54, "lower_mark_eV": -6.2, "upper_mark_eV": -1.1}}, "shares_within_0.3_eV_of_the_valence_band_top_percent": {"O 2p": 61, "Mn 3d": 28, "Cu 3d": 8, "the rest": 3}, "shares_within_0.3_eV_of_the_conduction_band_bottom_percent": {"Cu 3d": 38, "O 2p": 29, "Mn 3d": 27, "the rest": 6}, "shares_of_the_highest_filled_state_percent": {"O 2p": 62, "Mn 3d": 28, "Cu 3d": 7, "the rest": 3}, "shares_of_the_lowest_empty_state_percent": {"Cu 3d": 40, "O 2p": 27, "Mn 3d": 27, "the rest": 6}, "other_spins_edge_below_the_valence_band_top_eV": 0.49, "other_spins_edge_above_the_conduction_band_bottom_eV": 1.27, "top_and_bottom_have_opposite_spins": false}, "ground_state": {"method": "r²SCAN+U", "program": "our DFT code", "energy_above_hull_meV_per_atom": 228, "magnetic_order": "ferrimagnetic"}, "notes_on_the_results": {"notes": ["The remaining notes are on the crystal's structure and ground state.", "The electrons with a U may settle in several states, and this is the lowest that a search found in this cell."]}, "run_times": {"this_property": ["Our DFT code, r²SCAN+U single point with density of states (22 atoms, 6×6×6 k-mesh, 12×12×12 k-mesh for the density of states, spin-polarised): 5.0 min on 16 vCPUs (AMD EPYC)."]}}